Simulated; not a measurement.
{"material": "P6₃/mmc Zn(10-10) on I4/mcm Mo₅Si₃(101)", "family": "joints between two conductors", "design": {"substrate": "Mo5Si3", "film": "Zn", "fit": 1}, "method": "One abrupt interface between two stoichiometric slabs in vacuum, at 0 K, with the film strained to the substrate. Indices are on the axes of each space group's standard setting. Each crystal was relaxed beforehand in r²SCAN+rVV10 in VASP. The learned potential PET-MAD ranked its faces and endings, and with D3 chose the arrangement, and but for magnetic metals and some other magnets set the film's thinning and inner displacements and each slab's far face, which DFT holds as they are. r²SCAN+rVV10 in our DFT code (PAW, 480 eV, dipole correction) relaxed up to 6 Å on each side of the interface, and the same atoms of each slab alone, for up to three pairs of endings. The values are those of the pair with the highest work of separation less the cost of its two cuts, which is the potential's less what the bare slabs gain in DFT.", "check_against_measurements": {"summary": "The works were compared with published values for 30 pairs. The 6 pairs of solid elements, whose values rest on estimated surface energies, were 0.27 J/m² off (root mean square), but the 24 of a metal on a carbide, nitride or boride, mostly measured as liquid drops and then raised by 28% (the median by which the solid metals' calculated surface energies exceed their liquids' measured surface tensions), were 1.3 J/m² too high on average, and their differences hardly beat predicting none (1.15 against 1.26 J/m²). The work functions of 41 faces, nearly all of elements, were 0.31 eV off, and 0.11 eV too low on average. Works between other compounds, and the distance, are unchecked. About a fifth of the library was added after this comparison: most of its magnets, ordered alloys and semimetals, every crystal of over 24 atoms, and those with Pr, Nd or a noble gas.", "properties": {"work of separation": {"bar": "missed, with an error in a change of 1.18 J/m², against a bar of 0.45 and 1.44 for predicting no change", "least_change_taken_as_resolved": "1.45 J/m²"}, "contact potential": {"bar": "missed, with an error in a change of 0.41 eV, against a bar of 0.30 and 0.82 for predicting no change", "least_change_taken_as_resolved": "0.45 eV"}}}, "warnings": ["Nothing tests how far the two crystals would react in time, or whether this interface could be grown. Other faces, endings or oxygen contents can give very different values."], "caution": "Some of these results are doubtful; see the notes after them.", "substrate": {"formula": "Mo5Si3", "space_group": "I4/mcm", "lattice_lengths_A": [9.634, 9.634, 4.892], "face": "(101)", "cells_in_the_ending": 1, "outer_planes_before_relaxing": "Mo, MoSi at 0.5 Å, Mo₂Si at 0.8 Å, Si at 1.1 Å", "on_the_relaxed_bare_face": "each element's outermost atom lies at a depth of 0.0 Å for Mo and 0.2 Å for Si", "bare_work_function_eV": 4.52}, "film": {"formula": "Zn", "space_group": "P6_3/mmc", "lattice_lengths_A": [2.628, 2.628, 4.727], "face": "(10-10)", "cells_in_the_ending": 1, "outer_planes_before_relaxing": "Zn, Zn at 0.8 Å, Zn at 2.3 Å", "note": "The lattice lengths are the unstrained crystal's, and the bare levels the strained film's.", "bare_work_function_eV": 4.35}, "fit": "4 cells of Zn(10-10) on 1 of Mo₅Si₃(101), with [2-423] along [1-1-1], in 52.0 Å² and 96 atoms; the film is strained by +2.8% and +1.9% in the plane and −1.7% along its normal", "values": {"work_of_separation_J_per_m2": 3.01, "shortest_distance_across_A": 2.49, "contact_potential_eV": -0.17}, "standard_errors": {"work_of_separation_J_per_m2": 0.07, "contact_potential_eV": 0.13, "shortest_distance_across_A": 0.02}, "definitions": {"work_of_separation_J_per_m2": "The energy to part the interface into two relaxed slabs, with the film still strained.", "shortest_distance_across_A": "The shortest distance between an atom of the substrate and one of the film.", "contact_potential_eV": "The film's work function less the substrate's, on the bare faces that join.", "standard_errors": "Rough allowances for tied endings, a field in a slab, charge in r²SCAN's bands or a semimetal's gap on the k-mesh. They aren't statistical, and leave out the method's own error."}, "search": ["the learned potential PET-MAD, with D3's dispersion, relaxed 30 placings of 3 pairs of endings, and has a work of separation of 3.35 J/m² for this one", "Mo₅Si₃ ends, before relaxing and in one cell of its face, in Mo, MoSi at 0.5 Å, Mo₂Si at 0.8 Å, Si at 1.1 Å", "Zn ends, before relaxing and in one cell of its face, in Zn, Zn at 0.8 Å, Zn at 2.3 Å"], "other_endings": ["in the same DFT with Mo₅Si₃ ending in Mo, Mo at 0.7 Å, MoSi at 1.2 Å, Mo₂Si at 1.5 Å, which ranks 0.00 J/m² behind: contact potential +0.08 eV and work of separation 3.15 J/m², with a bare work function of 4.26 eV for Mo₅Si₃ and Zn–Si nearest across (its joined cell's furthest atom, of Zn, moved 2.24 Å; less sure, for a rearranged joined cell)", "in the same DFT with Mo₅Si₃ ending in MoSi, Mo₂Si at 0.4 Å, Si at 0.7 Å, Mo at 1.1 Å, which ranks 0.18 J/m² behind: contact potential −0.16 eV and work of separation 2.98 J/m², with a bare work function of 4.50 eV for Mo₅Si₃ and Zn–Si nearest across (its joined cell's furthest atom, of Zn, moved 1.89 Å; less sure, for a rearranged joined cell)", "another pair of endings ties with the first, in this ranking or in the potential's alone, so its values could have come first"], "bonding": "shortest distance across 2.49 Å (Zn–Si, the film's atom first); contacts within 1.17 times their covalent radii and 0.7 Å of both atoms' shortest: Zn–Si 11.5 per nm² at 2.49–2.62 Å, Zn–Mo 44.2 per nm² at 2.62–3.13 Å", "structure": {"cell_A": [[7.238, 0.0, 0.0], [0.827, 7.19, 0.0], [0.0, 0.0, 38.4]], "symbols": "Mo Si Mo Mo Si Mo Si Mo Mo Si Mo Mo Si Mo Si Mo Mo Si Mo Mo Si Mo Si Mo Mo Si Mo Mo Si Mo Si Mo Mo Si Mo Mo Si Mo Si Mo Mo Si Mo Mo Si Mo Si Mo Zn Zn Zn Zn Zn Zn Zn Zn Zn Zn Zn Zn Zn Zn Zn Zn Zn Zn Zn Zn Zn Zn Zn Zn Zn Zn Zn Zn Zn Zn Zn Zn Zn Zn Zn Zn Zn Zn Zn Zn Zn Zn Zn Zn Zn Zn Zn Zn", "substrate_atoms": 48, "positions_from_the_learned_potential_A": [[3.92, 6.41, 6.78], [0.82, 2.88, 6.99], [6.77, 5.13, 7.23], [0.65, 0.38, 7.14], [4.52, 3.94, 7.01], [3.13, 1.82, 7.52], [5.26, 0.38, 7.37], [2.2, 4.8, 7.95], [6.03, 2.5, 8.55], [3.06, 7.01, 9.1], [5.09, 5.52, 9.22], [7.74, 6.93, 9.3], [3.75, 3.35, 9.38], [1.38, 2.19, 9.53], [7.33, 4.36, 9.71], [4.25, 0.91, 10.13], [2.34, 5.0, 10.76], [6.51, 1.52, 11.17], [5.25, 3.68, 11.42], [6.92, 6.18, 11.53], [2.9, 2.59, 11.55], [1.54, 0.38, 11.64], [4.37, 6.05, 11.89], [0.55, 3.38, 12.28], [4.41, 1.04, 12.95], [1.42, 5.56, 13.35], [3.43, 4.05, 13.59], [6.1, 5.45, 13.71], [2.06, 1.83, 13.69], [6.96, 0.75, 13.81], [5.68, 2.9, 14.07], [3.43, 6.61, 14.46], [0.72, 3.52, 15.11], [4.85, 0.05, 15.56], [3.56, 2.24, 15.71], [5.24, 4.71, 15.9], [1.26, 1.09, 15.88], [0.71, 6.1, 15.97], [2.69, 4.56, 16.3], [6.19, 1.92, 16.57], [3.56, 6.73, 17.31], [7.05, 4.15, 17.55], [1.76, 2.56, 17.94], [4.46, 3.95, 18.12], [0.4, 0.35, 18.06], [6.18, 6.53, 18.17], [4.09, 1.5, 18.13], [1.79, 5.14, 18.78], [6.47, 6.12, 31.62], [5.05, 1.63, 31.23], [7.47, 7.03, 29.36], [4.03, 0.74, 28.85], [6.45, 6.14, 27.19], [5.03, 1.64, 26.53], [5.45, 5.23, 25.04], [4.03, 0.63, 24.38], [6.44, 6.32, 22.73], [4.57, 2.18, 22.46], [4.13, 5.71, 20.01], [2.04, 0.66, 19.87], [4.45, 4.32, 31.62], [3.86, 7.02, 31.23], [5.45, 5.23, 29.36], [2.84, 6.13, 28.85], [4.44, 4.34, 27.19], [3.84, 7.03, 26.53], [3.43, 3.44, 25.04], [2.71, 6.14, 24.26], [4.3, 4.73, 22.71], [2.78, 0.13, 22.22], [3.42, 3.2, 20.41], [7.69, 6.81, 20.52], [2.43, 2.53, 31.62], [1.84, 5.23, 31.23], [3.43, 3.43, 29.36], [0.82, 4.33, 28.85], [2.42, 2.54, 27.19], [1.83, 5.23, 26.53], [1.41, 1.64, 25.04], [0.74, 4.51, 24.35], [2.09, 2.87, 22.86], [1.98, 5.2, 21.62], [0.97, 2.89, 20.56], [6.39, 4.59, 20.03], [0.42, 0.73, 31.62], [7.06, 3.43, 31.23], [1.42, 1.63, 29.36], [6.04, 2.54, 28.85], [0.4, 0.74, 27.19], [7.05, 3.44, 26.53], [7.46, 7.03, 25.04], [6.14, 2.41, 24.4], [0.22, 1.01, 22.58], [6.66, 3.71, 22.34], [4.61, 0.6, 20.56], [6.24, 2.11, 19.27]], "relaxed_positions_A": [[3.92, 6.41, 6.78], [0.82, 2.88, 6.99], [6.77, 5.13, 7.23], [0.65, 0.38, 7.14], [4.52, 3.94, 7.01], [3.13, 1.82, 7.52], [5.26, 0.38, 7.37], [2.2, 4.8, 7.95], [6.03, 2.5, 8.55], [3.06, 7.01, 9.1], [5.09, 5.52, 9.22], [7.74, 6.93, 9.3], [3.75, 3.35, 9.38], [1.38, 2.19, 9.53], [7.33, 4.36, 9.71], [4.25, 0.91, 10.13], [2.34, 5.0, 10.76], [6.51, 1.52, 11.17], [5.25, 3.68, 11.42], [6.92, 6.18, 11.53], [2.9, 2.59, 11.55], [1.54, 0.38, 11.64], [4.37, 6.05, 11.89], [0.55, 3.38, 12.28], [4.41, 1.04, 12.95], [1.42, 5.56, 13.35], [3.42, 4.06, 13.61], [6.1, 5.44, 13.72], [2.06, 1.83, 13.7], [6.95, 0.77, 13.8], [5.68, 2.93, 14.08], [3.44, 6.61, 14.42], [0.74, 3.52, 15.14], [4.84, 0.04, 15.58], [3.57, 2.23, 15.71], [5.23, 4.71, 15.93], [1.26, 1.07, 15.89], [0.73, 6.08, 15.96], [2.69, 4.54, 16.35], [6.2, 1.92, 16.54], [3.55, 6.74, 17.33], [7.04, 4.15, 17.61], [1.76, 2.56, 17.95], [4.48, 3.96, 18.15], [0.39, 0.37, 18.07], [6.19, 6.54, 18.17], [4.09, 1.51, 18.14], [1.79, 5.17, 18.79], [6.37, 6.21, 31.7], [4.95, 1.72, 31.31], [7.37, 7.12, 29.44], [3.93, 0.83, 28.93], [6.36, 6.23, 27.27], [4.94, 1.73, 26.61], [5.35, 5.32, 25.12], [3.92, 0.77, 24.48], [6.42, 6.27, 22.78], [4.66, 2.08, 22.48], [4.11, 5.7, 20.07], [2.02, 0.67, 19.93], [4.36, 4.42, 31.7], [3.76, 7.11, 31.31], [5.36, 5.32, 29.44], [2.74, 6.22, 28.93], [4.34, 4.43, 27.27], [3.75, 7.12, 26.61], [3.34, 3.53, 25.12], [2.73, 6.14, 24.33], [4.29, 4.63, 22.77], [2.9, 0.03, 22.28], [3.42, 3.17, 20.43], [7.68, 6.88, 20.48], [2.34, 2.62, 31.7], [1.75, 5.32, 31.31], [3.34, 3.52, 29.44], [0.73, 4.42, 28.93], [2.33, 2.63, 27.27], [1.73, 5.32, 26.61], [1.32, 1.73, 25.12], [0.7, 4.53, 24.42], [2.14, 2.81, 22.9], [1.88, 5.24, 21.69], [0.97, 2.91, 20.58], [6.39, 4.64, 20.09], [0.32, 0.82, 31.7], [6.97, 3.52, 31.31], [1.32, 1.72, 29.44], [5.95, 2.63, 28.93], [0.31, 0.83, 27.27], [6.95, 3.53, 26.61], [7.37, 7.12, 25.12], [6.07, 2.49, 24.49], [0.3, 0.91, 22.69], [6.72, 3.63, 22.39], [4.59, 0.59, 20.53], [6.24, 2.14, 19.29]], "largest_force_eV_per_A": 0.022}, "notes_on_the_results": {"warnings": ["The joined cell has rearranged, moving an atom of Zn in Zn by 2.5 Å, and another search could end elsewhere."]}, "run_times": ["structure search with the learned potential PET-MAD and D3 (96 atoms): 233 s on 16 vCPUs (AMD EPYC).", "r²SCAN+rVV10 relaxation of a slab in our DFT code, 7 runs (48 to 96 atoms): 29 to 118 s each on 16 vCPUs (AMD EPYC, Intel Xeon).", "r²SCAN+rVV10 single point of a slab in our DFT code, 7 runs (48 to 96 atoms): 46 to 326 s each on 16 vCPUs (AMD EPYC, Intel Xeon)."]}